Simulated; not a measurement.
{"formula": "PtAuIn", "space_group": "Pmc2_1", "property": "orbital make-up of the electronic states", "method": {"name": "r²SCAN, with Löwdin's projections of the states", "program": "our DFT code", "known_error": "In our tests on 61 crystals, our DFT code and VASP agreed within 0.05 eV on a centre and 1 point on a share nine times in ten, but another choice of orbitals often changes a share by 10 to 60% of itself, and typically moves a centre by 0.1 eV, or by 0.3 for an early metal's d and 0.7 for a metal's p."}, "notes": ["Our DFT code projects the states on free atoms' orbitals, made orthogonal by Löwdin's method, and our own script averages over energy, so counts and shares are approximate.", "A shell's centre is the mean energy of the middle 80% of its filled states, over all its element's atoms, and its marks are the means around their 10% and 90% points. Its count includes its share of the bonds, so a formally empty shell has one too.", "Energies are from the Fermi level, and states are counted down to −12 eV, or −17 for In 5s and In 5p. A shell may have gaps between its marks, so its centre is a mean and needn't be a level. Weight in a distant band can pull a mark far out, and the centre too.", "Densities of states are of both spins, and are converged to about 5%, except beside narrow peaks and in dips. Those at the Fermi level are averaged over about 0.1 eV, so beside a steep edge they take in its tail.", "The rest of the states lies in shells that aren't named, such as most elements' outer s, or in no orbital, as between the atoms. Most metals' empty p shells aren't projected on, so their neighbours' counts and shares take in part of that weight.", "These states are calculated without spin–orbit coupling, which would split Au 5d, In 5p and Pt 5d."], "values": {"filled_shells": {"Pt 5d": {"electrons_per_atom": 9.1, "centre_eV": -3.58, "lower_mark_eV": -5.9, "upper_mark_eV": -1.7}, "Au 5d": {"electrons_per_atom": 9.7, "centre_eV": -4.43, "lower_mark_eV": -6.0, "upper_mark_eV": -2.5}, "In 5s": {"electrons_per_atom": 1.3, "centre_eV": -6.02, "lower_mark_eV": -8.6, "upper_mark_eV": -1.6}, "In 5p": {"electrons_per_atom": 2.0, "centre_eV": -3.9, "lower_mark_eV": -7.2, "upper_mark_eV": -0.6}}, "states_at_the_fermi_level_per_eV_per_atom": 0.29, "mean_states_per_eV_per_atom_in_ranges_from_the_fermi_level": {"−1.5 to 0 eV": 0.37, "−0.3 to 0 eV": 0.28, "0 to 0.3 eV": 0.33, "0 to 1.5 eV": 0.33}, "shares_at_the_fermi_level_percent": {"In 5p": 40, "Pt 5d": 30, "Au 5d": 10, "In 5s": 8, "the rest": 13}, "states_at_the_fermi_level_per_eV_per_atom_of_its_element": {"Pt 5d": 0.26, "Au 5d": 0.083, "In 5s": 0.07, "In 5p": 0.35}}, "structure": {"cell": {"a": 5.788, "b": 4.652, "c": 9.324}, "sites": [["Pt", "4c", 0.25, 0.0085, 0], ["Au", "2a", 0, 0.0517, 0.2501], ["Au", "2b", 0.5, 0.4927, 0.5333], ["In", "2a", 0, 0.4926, 0.4962], ["In", "2b", 0.5, 0.0052, 0.7512]], "relaxed_in": "r²SCAN", "starting_structure": "a calculated one from the Alexandria database"}, "ground_state": {"method": "r²SCAN", "program": "our DFT code", "energy_above_hull_meV_per_atom": 62, "magnetic_order": "none"}, "notes_on_the_results": {"notes": ["Within 1.5 eV of the Fermi level the density of states, per eV and atom and averaged over about 0.1 eV, is highest (0.65) at the lower end of that range. Within 1.5 eV of the Fermi level it is lowest (0.28) at −0.10 eV."]}, "run_times": {"this_property": ["Our DFT code, r²SCAN single point with density of states (12 atoms, 192 k-points, 1,176-point k-mesh for the density of states): 1.8 min on 16 vCPUs (Intel Xeon)."]}}